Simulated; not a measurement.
{"formula": "CsHg2MnBr8", "space_group": "P-1", "property": "effective masses", "method": {"name": "r²SCAN+U+rVV10 without spin–orbit coupling or phonons, as the bare bands' conductivity masses, averaged over each edge's carriers at 300 K", "program": "The DFT code and BoltzTraP2 26.3.1", "known_error": "We have no test on magnets, whose masses depend strongly on the functional and the U."}, "notes": ["A carrier's mass is the harmonic mean over directions.", "The distance to the next band is the least at one k-point, among the states within 0.1 eV of the edge.", "A density-of-states mass is that of one band with both spins which would hold as many carriers.", "Spin–orbit coupling on its heavy atoms can change the masses markedly.", "The moments are held in their order, which a real crystal may have lost at 300 K. Another order, even of nearly the same energy, can halve or double a heavy mass.", "These masses can depend strongly on the U, and with the same U two codes differed by a quarter in one of our tests. Real carriers in such a crystal may hop as small polarons, which are left out.", "Coordinates of k are in the reciprocal axes of the conventional cell.", "The remaining notes are on the crystal's structure and ground state.", "In our tests on five chlorides and bromides, the gap in r²SCAN with a U was up to 1.5 eV too narrow.", "r²SCAN+U+rVV10 can choose the wrong magnetic order, or give one to a crystal that really has none."], "caution": "Some of these results are doubtful; see the notes after them.", "structure": {"cell": {"a": 6.844, "b": 6.688, "c": 8.67, "alpha": 73.59, "beta": 83.59, "gamma": 80.65}, "sites": [["Cs", "1a", 0, 0, 0], ["Hg", "2i", 0.4522, 0.5018, 0.7806], ["Mn", "1g", 0, 0.5, 0.5], ["Br", "2i", 0.0629, 0.5672, 0.7811], ["Br", "2i", 0.2221, 0.1712, 0.5606], ["Br", "2i", 0.2903, 0.7176, 0.3658], ["Br", "2i", 0.4715, 0.2031, 0.0981]], "relaxed_in": "r²SCAN+U+rVV10 (U = 1.7 eV on Mn)", "starting_structure": "a calculated one from the Alexandria database"}, "values": {"electron_mass_mₑ": 2.2, "electron_masses_by_direction_mₑ": {"at 23° from [1−10]": 1.4, "at 26° from b": 2.6, "at 19° from [101]": 3.8}, "electron_density_of_states_mass_mₑ": 1.5, "effective_density_of_conduction_states_at_300_K_per_cm3": 4.8e+19, "conduction_bottom_at": "zone-boundary point k = (0.5, 0.5, 0)", "distance_to_the_next_conduction_band_of_its_spin_eV": 2.24, "distance_to_the_conduction_bottom_of_the_other_spin_eV": 1.85, "hole_mass_mₑ": 1.7, "hole_masses_by_direction_mₑ": {"at 3° from c": 0.98, "at 13° from [110]": 1.7, "at 6° from [1−10]": 8.1}, "hole_density_of_states_mass_mₑ": 1.7, "effective_density_of_valence_states_at_300_K_per_cm3": 5.8e+19, "valence_top_at": "near k = (−0.21, 0.08, 0.47)", "distance_to_the_next_valence_band_of_its_spin_eV": 0.11, "distance_to_the_valence_top_of_the_other_spin_eV": 0.21}, "ground_state": {"method": "r²SCAN+U+rVV10", "program": "dft", "energy_above_hull_meV_per_atom": 46, "magnetic_order": "ferromagnetic", "kind_of_order_is_decided_in_this_method": false}, "notes_on_the_results": {"notes": ["The gap of these bands, 0.45 eV, is well under HSE06's, 1.17, so their edges may be other states than the real ones, or have other shapes.", "The real crystal may be a metal, without these band edges.", "The remaining notes are on the crystal's structure and ground state.", "The crystal's relaxation moved far from the starting structure.", "The magnetic order is undecided, since the lowest states are too close to rank with confidence.", "The gap depends on the order: in r²SCAN+U+rVV10 and on the same k-points, another state, with opposed spins and no net moment, has a gap that is 0.11 eV wider."]}, "run_times": {"this_property": ["r²SCAN+U+rVV10 single point with band energies, 6 runs (12 atoms, 144 k-points, spin-polarised): from 21 s (bands at 1 k-point) to 74 s (bands at 287 k-points) on 16 vCPUs, summing to 4.1 min.", "BoltzTraP2, band interpolation and Boltzmann transport (12 atoms, 8 bands, 579 irreducible k-points): 7 s on 4 vCPUs (Intel Xeon).", "Together these used 66 vCPU-minutes."]}}